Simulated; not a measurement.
{"formula": "LaCrO4", "space_group": "P2_1/c", "property": "vacancy", "of": {"defect": "O vacancy", "site": ["O", "4e", 0.342, 0.6146, 0.0143], "charge": 0}, "method": {"name": "r²SCAN+U (U = 1 eV on Cr) supercell, relaxed in a fixed cell", "program": "dft", "known_error": ""}, "notes": ["It is in a ferromagnetic supercell of 96 atoms that repeats every 11.0 Å.", "With a U, the energy of elemental O has a shift that is fitted to measured formation enthalpies.", "In the compound the chemical potential of O is at most its element's, and wherever it is lower, the vacancy costs less by as much.", "Only the neutral defect was calculated, though in a crystal with a gap a charged one may cost less.", "An element's sites are numbered in the order in which the structure lists them.", "The remaining notes are on the crystal's structure and ground state.", "r²SCAN+U can choose the wrong magnetic order, or give one to a crystal that really has none."], "caution": "The crystal's structure or ground state is in some doubt; see the notes after the results.", "values": {"formation_energy_with_its_atom_put_in_its_element_eV": 2.61, "element_as": "O₂'s fitted energy", "change_of_net_moment_muB": 2.0}, "structure": {"cell": {"a": 6.687, "b": 7.224, "c": 8.348, "beta": 125.25}, "sites": [["La", "4e", 0.1793, 0.1566, 0.2819], ["Cr", "4e", 0.3101, 0.6659, 0.1962], ["O", "4e", 0.1005, 0.661, 0.6081], ["O", "4e", 0.181, 0.0004, 0.7543], ["O", "4e", 0.342, 0.6146, 0.0143], ["O", "4e", 0.3949, 0.2104, 0.1212]], "relaxed_in": "r²SCAN+U (U = 1 eV on Cr)", "starting_structure": "a calculated one from the Materials Project"}, "ground_state": {"method": "r²SCAN+U", "program": "dft", "energy_above_hull_meV_per_atom": 0, "magnetic_order": "ferromagnetic", "kind_of_order_is_decided_in_this_method": false}, "notes_on_the_results": {"notes": ["Of the sites that DFT relaxed, the cheapest is O3.", "Relaxing moves the nearest atom, Cr, by 0.78 Å outwards. The distances that shorten by 0.4 Å or more, to under 3.6 Å, are 1 Cr–O from 2.99 to 1.88 Å, 2 Cr–La from 3.85 to 3.38 Å, 1 Cr–Cr from 4.35 to 3.48 Å, 1 Cr–O from 4.00 to 3.60 Å and 1 O–O from 3.77 to 3.31 Å.", "The crystal's gap in r²SCAN+U is 0.56 eV, and the vacancy leaves no level deep in it, and no free electrons or holes. Its filled levels lie in the valence band or near it, so any electrons that it frees lie that low, which doesn't rule out a deep donor.", "Taken as a simple anion's, the vacancy frees two electrons. A U can hold them on single atoms, so relaxations were started with them on chosen atoms, and with none chosen. In the lowest, they go mainly to 1 Cr at 1.7 Å and 1 Cr at 6.0 Å from the empty site. The moment within those atoms' spheres is 1.5 μB, against 0.8 in the crystal. Every start ended in that state. Other placements may be lower.", "One La lies 7.4 Å away, about as far as the supercell reaches, yet its bond to one O, which is 6.9 Å from the defect, goes from 2.66 to 2.76 Å. So the distortion may be that of the defect and its copies together, and a lone one's may differ. A learned potential (PET-OMat) gave DFT its first guesses. It also pushed the atoms around this vacancy to look for other minima, and the lowest that it reached in that way led DFT to the form that counts. Such a search can miss a still lower one. Also relaxed: O3 from its first guess, 0.45 eV higher (its largest move is O's 1.07 Å and its shortest new contact is Cr–O at 1.92 Å); O4 from a pushed guess, 0.45 eV higher (its largest move is O's 2.07 Å and its shortest new contact is Cr–O at 1.94 Å); O2, 0.82 eV higher (its largest move is O's 1.03 Å and its shortest new contact is Cr–O at 1.91 Å). O1 doesn't count, since on relaxing a neighbour moves into the vacancy.", "The remaining notes are on the crystal's structure and ground state.", "The magnetic order is undecided, since the lowest states are too close to rank with confidence.", "In our tests on oxides of tetravalent or pentavalent Cr, so narrow a gap in r²SCAN with a U was typically a quarter of HSE06's. So it may be several times too narrow, though the only one that we could set against measurement was too wide."]}, "run_times": {"this_property": ["The learned potential PET-OMat, relaxations of a supercell with a vacancy (95 atoms, 4 defect positions): 4.2 min on 16 vCPUs (AMD EPYC).", "r²SCAN+U relaxation in a fixed cell, 22 runs (2×2×2 k-mesh, spin-polarised): from 6.4 min (95 atoms, 6 steps) to 27 min (95 atoms, 16 steps) on 16 vCPUs, summing to 4.5 h.", "r²SCAN+U single point (24 atoms, 32 k-points, spin-polarised): 40 s on 4 vCPUs (Intel Xeon).", "r²SCAN+U single point, 2 runs (spin-polarised): 56 s (24 atoms, 128 k-points) and 7.1 min (95 atoms, 32 k-points) on 16 vCPUs (Intel Xeon).", "Together these used 76 vCPU-hours.", "Its runs, timed or not, include those on the perfect crystal, but not any shared ones behind its element's energy."]}}